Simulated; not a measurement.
{"formula": "Cs2AgLaBr6", "space_group": "Fm-3m", "property": "spin–orbit splittings at the band edges", "method": {"name": "r²SCAN with spin–orbit coupling", "program": "dft", "known_error": "In our tests on 11 semiconductors with no atom heavier than tellurium, r²SCAN's split-off energies were typically 5% under the measured ones (in Carrier and Wei, arXiv:cond-mat/0403409), while its gaps are usually too narrow, and its spin splittings have had only one test against measurement (Sakano et al., arXiv:1205.3005)."}, "notes": ["The bands, and so the gap, were made self-consistent with spin–orbit coupling, with no atom moved.", "The crystal has an inversion, which with time reversal keeps every level twofold, so no band's spins are split.", "The remaining notes are on the crystal's structure and ground state.", "r²SCAN+rVV10 puts Cu's and Ag's filled d levels too high, so such a compound's gap is typically 1 to 2 eV too narrow, and can close."], "structure": {"cell": {"a": 11.406}, "sites": [["Cs", "8c", 0.25, 0.25, 0.25], ["Ag", "4a", 0, 0, 0], ["La", "4b", 0.5, 0.5, 0.5], ["Br", "24e", 0.2457, 0, 0]], "relaxed_in": "r²SCAN+rVV10", "starting_structure": "a calculated one from the Alexandria database"}, "values": {"r²SCAN_gap_without_the_coupling_eV": 3.73, "r²SCAN_gap_with_the_coupling_eV": 3.62, "valence_top_at": "L", "conduction_bottom_at": "Γ", "valence_spin_splitting_meV": 0, "valence_spin_splitting_coefficient_α_eV_Å": 0, "conduction_spin_splitting_meV": 0, "conduction_spin_splitting_coefficient_α_eV_Å": 0}, "ground_state": {"method": "r²SCAN+rVV10", "program": "dft", "energy_above_hull_meV_per_atom": 31, "magnetic_order": "none"}, "notes_on_the_results": {"notes": ["Without the coupling, neither edge is a threefold level that lies clear of the other bands, so no split-off energy is given."]}, "run_times": {"this_property": ["r²SCAN single point, 2 runs (10 atoms): 7 s (3×3×3 k-mesh) and 9 s (5×5×5 k-mesh) on 4 vCPUs (Intel Xeon).", "r²SCAN single point with band energies, 3 runs (10 atoms, 3×3×3 k-mesh): from 18 s (bands at 22 k-points) to 22 s (bands at 13 k-points) on 4 vCPUs (Intel Xeon), summing to 60 s.", "r²SCAN+SOC single point with band energies (10 atoms, 3×3×3 k-mesh, with a search for the band edges over many further k-points): 8 s on 16 vCPUs (Intel Xeon).", "Together these used 7.2 vCPU-minutes."]}}